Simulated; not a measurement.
{"formula": "Ag3F", "space_group": "Pmm2", "property": "electric field gradients and quadrupole couplings", "method": {"name": "r²SCAN", "program": "dft", "known_error": "In our tests on 74 crystals, 83 quadrupole couplings of various elements lay typically 10% from the measured ones, and within 25% four times in five, though small ones can be far off."}, "notes": ["The gradients are for atoms at rest. Vzz is the tensor's principal value of largest size. A site's number counts its element's sites in the structure's order."], "caution": "Some of these results are doubtful; see the notes after them.", "structure": {"cell": {"a": 2.838, "b": 2.881, "c": 7.85}, "sites": [["Ag", "1a", 0, 0, 0], ["Ag", "1b", 0, 0.5, 0.3035], ["Ag", "1c", 0.5, 0, 0.5648], ["F", "1d", 0.5, 0.5, 0.8091]], "relaxed_in": "r²SCAN", "starting_structure": "a calculated one from the Alexandria database"}, "values": {"sites": {"Ag1": {"Vzz_1e21_V_per_m2": -2.24, "asymmetry": 0.13, "Vzz_axis": "along c"}, "Ag2": {"Vzz_1e21_V_per_m2": 1.78, "asymmetry": 0.99}, "Ag3": {"Vzz_1e21_V_per_m2": -5.29, "asymmetry": 0.94, "Vzz_axis": "along c"}, "F": {"Vzz_1e21_V_per_m2": 4.43, "asymmetry": 0.92}}}, "ground_state": {"method": "r²SCAN", "program": "dft", "energy_above_hull_meV_per_atom": 87, "magnetic_order": "none"}, "notes_on_the_results": {"notes": ["At Ag2, a coarser mesh of k-points changes the gradient by 5%.", "By Löwdin's projections, Ag1's d orbitals hold 9.90 electrons, and dxy + dx²−y² − (dxz + dyz)/2 − dz² is +0.01, with z along the axis of Vzz; Ag2's d orbitals hold 9.88 electrons, and dxy + dx²−y² − (dxz + dyz)/2 − dz² is −0.01, with z along the axis of Vzz; Ag3's d orbitals hold 9.89 electrons, and dxy + dx²−y² − (dxz + dyz)/2 − dz² is 0.00, with z along the axis of Vzz. These counts move charge from anions to cations, so they compare only between sites with like neighbours, and to about 0.03 electron. A positive imbalance makes Vzz more positive, but uneven p orbitals, which aren't counted, often outweigh it.", "At F, a coarser mesh of k-points may change the gradient by up to a quarter, or by 0.04 × 10²¹ V/m² where it is small.", "Where the asymmetry is near 1, Vzz's sign and axis say little."]}, "run_times": {"this_property": ["r²SCAN single point with electric field gradients, 2 runs (4 atoms): 22 s (5,880 k-points) and 38 s (15,120 k-points) on 16 vCPUs (Intel Xeon).", "r²SCAN single point (4 atoms, 3,264 k-points): 68 s on 4 vCPUs (Intel Xeon).", "Together these used 21 vCPU-minutes."]}}